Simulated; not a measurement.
{"formula": "ZnIn2Te4", "space_group": "I-4", "property": "relaxed structure and ground state", "method": {"name": "r²SCAN+D3", "program": "dft", "in_general": "The crystal is relaxed with density functional theory in a plane-wave PAW code, using r²SCAN+D3, with spin. That is r²SCAN, a meta-GGA functional, with the D3(BJ) correction for dispersion forces. DFT starts from a learned potential's guess (PET-MAD or PET-OMat) where that lies near the starting structure, and from the starting structure too where the guess goes far. A few collinear magnetic orders are tried wherever a moment survives, and the relaxation keeps the starting symmetry unless such an order lowers it. All this is at 0 K, for perfectly ordered crystals, without zero-point energy, spin–orbit coupling or a Hubbard U. D3 adds an attraction between pairs of atoms, whose strength goes by their elements and their numbers of neighbours. It is used with Becke–Johnson damping and without its three-body term. D4 has one, but its pair terms differ too, since they depend on charges and have other fitted numbers. In the binding between layers, chains or molecules, that difference outweighed the triples in about half of 38 crystals that we compared. For some elements the pairs' strength can change abruptly with the number of neighbours, which put steps of up to 75 meV per atom in the energies of their measured crystals as we scaled the cells. Such steps turned up with Cr, Mn, Fe, Co, Ni, Ge, Mo, Tc, Ru, Pd, In, Sn, W, Re, Tl and Pb, though seldom with some of them.", "caveats": ["Spin–orbit coupling, which is left out, may narrow this gap. In our tests on 257 tellurides, pooled over methods from PBE and r²SCAN to hybrids and G₀W₀, it took 0.2 eV off the gap in the median, and up to 0.6."]}, "notes": ["The dispersion term of r²SCAN+D3 can change abruptly with an atom's number of neighbours. As we scaled measured crystals' cells, this put steps of up to 5 meV per atom in the energies of some with In. We didn't check this crystal or its elements' references for such a step. One could make its cell and energy wrong."], "values": {"volume_Å3_per_atom": 33.48, "density_g_per_cm3": 5.71, "formation_energy_eV_per_atom": -0.479, "band_gap_eV": 1.4, "least_direct_gap_eV": 1.4, "magnetic_order": "none"}, "structure": {"cell": {"a": 6.161, "c": 12.348}, "sites": [["Zn", "2a", 0, 0, 0], ["In", "2b", 0, 0, 0.5], ["In", "2c", 0, 0.5, 0.25], ["Te", "8g", 0.2141, 0.2643, 0.8679]], "relaxed_in": "r²SCAN+D3", "starting_structure": "a calculated one from the Materials Project", "before_relaxation": {"space_group": "I-4", "cell": {"a": 6.209, "c": 12.495}, "sites": [["Zn", "2a", 0, 0, 0], ["In", "2b", 0, 0, 0.5], ["In", "2c", 0, 0.5, 0.25], ["Te", "8g", 0.2169, 0.2617, 0.8691]]}}, "notes_on_the_results": {"notes": ["Relaxed ZnIn₂Te₄: space group I-4, 7 atoms in the primitive cell, 33.48 Å³ per atom, 5.71 g/cm³", "Neighbours: Zn has 4 Te at 2.66 Å [ZnTe₄ tetrahedron, angles 104 to 112°]. In1 has 4 Te at 2.81 Å [InTe₄ tetrahedron]. In2 has 4 Te at 2.81 Å [InTe₄ tetrahedron, angles 106 to 118°]. Te has 1 Zn at 2.66 Å and 2 In at 2.81 Å.", "Formation energy: −0.479 eV per atom, from hcp Zn (space group P6_3/mmc), fcc In (space group Fm-3m, not its usual form) and trigonal Te (space group P3_121).", "Magnetism: no moments survive from a start with parallel spins.", "Band gap (r²SCAN+D3): 1.40 eV, direct, at Γ. Spin–orbit coupling, which is left out, may narrow this gap. In our tests on 257 tellurides, pooled over methods from PBE and r²SCAN to hybrids and G₀W₀, it took 0.2 eV off the gap in the median, and up to 0.6."]}, "run_times": {"this_calculation": ["r²SCAN+D3 single point, 2 runs (7 atoms): 8 s (36 k-points, spin-polarised) and 9 s (200 k-points) on 4 vCPUs (AMD EPYC).", "r²SCAN+D3 relaxation (7 atoms, 36 k-points, 5 steps): 8 s on 4 vCPUs (AMD EPYC).", "r²SCAN+D3 single point with band energies, 2 runs (7 atoms, 36 k-points): 7 s (bands at 18 k-points) and 11 s (bands at 62 k-points) on 4 vCPUs (AMD EPYC).", "s-dftd3, D3 dispersion energies at several volumes (7 atoms): 1 s on 4 vCPUs (AMD EPYC).", "Together these used 2.9 vCPU-minutes."]}}